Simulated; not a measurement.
{"fragment": "Si3H8", "formula": "Si3H8", "face": "CoSi₂(110)", "about": "Part of a network of reactions for the thermal atomic layer deposition of CoSi2 on itself. The slab was cut from the crystal at rev-vdW-DF2's lattice (a = 5.349 Å), and is 7.6 Å thick, with its lowest 60% of atoms held and Co and Si outermost. In rev-vdW-DF2 its surface energy is 16% above that of the lowest face that was tried, (111), at chemical potentials midway between those of the film's equilibria with its two neighbouring solids. In rev-vdW-DF2's tests of this slab with Cl, CO and an adatom, a finer k-mesh than the energies' moved an energy of adsorption by up to 0.03 eV (1.8%), a wider cell (where the site was the same) by 0.02 eV (1.3%), and more held layers by 0.03 eV (1.8%), where the percentages are of those energies' mean size.", "method": "Plane-wave PAW DFT. rev-vdW-DF2 made the structures and vibrations, from starts that learned potentials proposed, and r²SCAN+rVV10, optB88-vdW and RPBE are single points on those structures. optB88-vdW is close kin to rev-vdW-DF2, so their agreement shows little, and RPBE has no dispersion, so it binds large fragments too weakly. A star marks what is adsorbed. Each fragment is alone in its cell on a clean face, where a film that grows is crowded and rough. Energies are electronic, with no zero-point energy unless they say so. The slab is Co30Si60, with its lowest 54 atoms held, in a cell of 1.21 nm² by 30 Å, with a dipole correction. Its k-mesh is 2×2 shifted for structures and 3×3 shifted for energies, which are extrapolated from a Gaussian smearing of 0.2 eV. Each energy had a search for lower electronic states. rev-vdW-DF2's also tested for a magnet, and the other methods have spin only where it found one. Free molecules and solids were relaxed in rev-vdW-DF2 too, in cells and meshes of their own, and each method has one cutoff for them and the slab. Atoms count as bonded within 1.22 times the sum of their covalent radii plus 0.1 Å, and hollows of different stacking aren't told apart. Wavenumbers are with the slab held still, so by the reduced mass the stretch of a bond to one of its atoms is too low, by up to about half where that atom is much the lighter.", "search": "The learned potential PET-MAD relaxed 112 starts, which were made by bringing the free molecule down onto the face, so a form that lies behind a barrier isn't among them. It then tried 64 changes to the lowest. Another learned potential relaxed 144 more starts. DFT relaxed 5 of the proposed structures.", "known_errors": ["Against 9 binding energies of H, O and small molecules on Ru, Rh and Ir, derived from measurements, the mean absolute error was 0.33 eV (29% of the mean size) in rev-vdW-DF2, 0.49 (43%) in r²SCAN+rVV10, 0.33 (29%) in optB88-vdW and 0.29 (25%) in RPBE. In rev-vdW-DF2, all of them were too strong. RPBE's error is mostly that of NH₃ and two alkanes, which it binds too weakly or not at all. In rev-vdW-DF2, 7 differences between them of over 0.2 eV (0.61 on average) were 25% off, and 100% had the right sign. So rev-vdW-DF2 missed our pass mark (0.2 eV and 25%, with differences under 50% off and 85% right in sign). Trends between faces are barely tested. No measured case had a halogen, a precursor or a large ligand, or was on Mo or a compound.", "A random 75 early fragments were searched again, about three times as hard and from another seed. In rev-vdW-DF2 that found a state over 0.1 eV lower (3% of a mean formation energy) in 6 of them, by at most 0.8 eV. The larger ones among them had had about 50 to 65 starts on PET-MAD, where later ones have 112."], "first_starts_that_became_something_else_on_PET-MAD": {"SiH3SiHSiH2* + 2 H*": 40, "SiH2SiH* + SiH2* + 3 H*": 23, "SiH2SiH2SiH2* + 2 H*": 21, "SiH3SiH2SiH2* + H*": 13, "others": 12}, "outcome": "No minimum was found in which it stays whole. In rev-vdW-DF2 the lowest of its starts relaxed to SiH3SiHSiH2* + 2 H*.", "run_times": ["a search for a fragment's poses with the learned potential PET-MAD (101 atoms): 1,383 s on 16 vCPUs (AMD EPYC).", "relaxations with a learned potential, and not DFT (101 atoms): 26 s on one shared H100.", "rev-vdW-DF2 relaxation of a slab, 6 runs (90 to 101 atoms): 25 to 2,099 s each on 16 vCPUs (AMD EPYC, Intel Xeon).", "rev-vdW-DF2 single point on a slab, with a search for lower electronic states, 2 runs (90 atoms): 50 to 842 s each on 16 vCPUs (Intel Xeon).", "r²SCAN+rVV10 single point on a slab, with a search for lower electronic states (90 atoms): 420 s on 16 vCPUs (Intel Xeon).", "optB88-vdW single point on a slab, with a search for lower electronic states (90 atoms): 162 s on 16 vCPUs (Intel Xeon).", "RPBE single point on a slab, with a search for lower electronic states (90 atoms): 36 s on 16 vCPUs (AMD EPYC)."]}